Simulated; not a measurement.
{"formula": "PbCO3", "space_group": "Pnma", "property": "point defect", "of": {"defect": "S on O's site", "site": ["O", "4c", 0.097, 0.25, 0.5888]}, "method": {"name": "HSE06 supercell at one k-point, with the atoms held where r²SCAN left them after a search in PBEsol, and corrected for its size", "program": "VASP 6.6.1, with our DFT code for the band gap and the permittivities, and pydefect 0.10.1 for the correction", "known_error": "This sort of defect wasn't checked systematically, but donors' levels deeper than 0.1 eV were 0.3 eV from measured ones on average, and anion vacancies' 0.5 eV; it binds localised holes less deeply than our study in r²SCAN, by up to 2 eV in the widest gaps."}, "notes": ["An electron that might trap itself beside it wasn't sought. Only the nearest neighbours are listed, so longer bonds may be left out.", "In such a compound of Pb, HSE06's gap may be too wide as well as too narrow, and the levels' depths err with it.", "The remaining notes are on the crystal's structure and ground state.", "The gap in r²SCAN is typically 20 to 30% too narrow, by our tests.", "With spin–orbit coupling a gap in r²SCAN is usually too narrow, so it needn't be nearer the real one than the gap without."], "structure": {"cell": {"a": 6.094, "b": 5.189, "c": 8.529}, "sites": [["Pb", "4c", 0.2459, 0.25, 0.0831], ["C", "4c", 0.0886, 0.25, 0.7397], ["O", "4c", 0.097, 0.25, 0.5888], ["O", "8d", 0.0906, 0.0351, 0.8155]], "relaxed_in": "r²SCAN", "starting_structure": "a calculated one from the Materials Project"}, "values": {"host_band_gap_eV": 4.63, "stable_charges": [1, 0], "transition_levels": [{"charges": "+1/0", "above_valence_band_eV": 0.91, "below_conduction_band_eV": 3.72}]}, "ground_state": {"method": "r²SCAN", "program": "our DFT code", "energy_above_hull_meV_per_atom": 0, "magnetic_order": "none"}, "notes_on_the_results": {"notes": ["Charges from +2 to −2 were calculated, in a supercell of 80 atoms whose images lie 10.5 Å apart. There, at one mean-value k-point, away from Γ, VASP relaxed 16 defect structures with PBEsol, and then, with r²SCAN, the best at each charge that the defect held. A relaxation stops, often at its first step in the second functional, once it is predicted to gain under 4 meV more in the first or 8 meV in the second, and that gain is counted. One that runs out of steps may have up to 50 meV left. The size correction (after Kumagai and Oba) uses a static permittivity of 20 to 34 by axis. Of two sites it is on the one that is lowest at a charge of 0, by 0.15 eV in PBEsol. Its other charges were started only there, and on another site its levels may differ.", "VASP then ran HSE06 on three of the defect's structures and on the perfect cell, with the atoms held. Those are the states that were stable in r²SCAN or might become so, and the hybrid hasn't tested any other charge. The valence-band top is the perfect cell's highest level, moved by r²SCAN's step from its k-point to the true top, and the gap of 4.6 eV is HSE06's by our DFT code. These values leave out spin–orbit coupling, which narrows the ground state's gap by 0.27 eV.", "As the Fermi level rises through the gap, the defect's charge goes from +1 to 0. (+1/0) lies 0.91 eV above the valence-band top and 3.72 eV below the conduction-band bottom. No negative state was found to be stable in the gap.", "Counting from the valence-band top, the study from r²SCAN's energies, in the same gap, has (+1/0) at 1.19 eV. That study's energy at a charge of +1 isn't plain r²SCAN's, whose self-interaction tends to spread a carrier. The trapped hole's energy is taken from its orbital, as calculated in the same structure without that carrier.", "At a charge of 0, it has 1 C at 1.75 Å, where O had 1 C at 1.29 Å, and lies 0.4 Å off the site. At a charge of +1, with one unpaired electron and 54% of the atoms' spin on one S, it has 1 C at 1.76 Å, where O had 1 C at 1.29 Å, and lies 0.5 Å off the site.", "With self-interaction taken out, the study in r²SCAN traps a hole 1.19 eV from the valence-band top, at a charge of +1. Methods can differ by half an eV or more on such a carrier, even on one structure.", "The remaining notes are on the crystal's structure and ground state.", "The crystal's relaxation began in space group P2_1/c with 20 atoms in the primitive cell, and ended within 0.03 Å of the higher symmetry of space group Pnma."]}, "run_times": {"this_property": ["Our DFT code, r²SCAN single point, 2 runs (20 atoms): 13 s (36 k-points) and 24 s (144 k-points) on 4 vCPUs (AMD EPYC).", "Our DFT code, HSE06 single point with band energies (20 atoms, 24 k-points, bands at 1 k-point): 44 s on 16 vCPUs (AMD EPYC).", "Our DFT code, r²SCAN single point with band energies (20 atoms, 90 k-points, bands at 4 k-points): 19 s on 4 vCPUs (AMD EPYC).", "Our DFT code, r²SCAN DFPT Γ-point phonons, permittivity and Born charges with their ground state (20 atoms, 36 k-points, further k-points of its own for the field's response): 36 s on 16 vCPUs (AMD EPYC).", "pydefect, finite-size charge corrections, 20 runs: 1 to 6 s each on 4 vCPUs, summing to 55 s.", "Its runs, timed or not, include those on the perfect crystal, and the semilocal search for the defect's structures."]}}